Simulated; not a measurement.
{"property": "hyperfine couplings of a paramagnetic defect, as ESR and ENDOR would see them", "host": "rock-salt MgO", "formula": "MgO", "defect": "Au on a site of Mg", "symbol": "Au_Mg", "charge": 0, "spin_S": "1/2", "method": "Every coupling is calculated by DFT, and not measured, in the plane-wave PAW program VASP 6.6.1 (a patched build), with the tensors as in Szász, Hornos, Marsman and Gali (Phys. Rev. B 88, 075202). Each is under its method's name: the screened hybrid HSE06; DD-PBE0, an unscreened hybrid with a share of 1/ε∞ = 0.333 of exact exchange (with ε∞ from r²SCAN in our DFT code); the meta-GGA r²SCAN; or the GGA PBEsol. With less exact exchange a trapped carrier tends to spread further. The cell has 160 sites, on r²SCAN's lattice from our DFT code, with the Γ point alone, a cutoff of 405 eV and the PAW files Au, Mg_pv and O. The starting structure and the spin came from an earlier search over sites, shapes and spins, in r²SCAN and HSE06 in our DFT code. HSE06 relaxed it at that spin, aiming at forces under 0.05 eV/Å. Each method was then made self-consistent at that one structure and spin, from HSE06's orbitals. The contact term includes VASP's perturbative term for the core's polarisation at Au and O, which VASP finds with a GGA's potential in every method. It leaves out the frozen core's polarisation at Mg. No quadrupole coupling is given for Au, as the field gradient there depends too much on the PAW file or on spin–orbit coupling. The calculation is scalar-relativistic, with no spin–orbit coupling, and so has no g shift and no orbital term. It has no vibrations either. Nuclear spins, moments and abundances are from EasySpin's table, after Stone (IAEA INDC(NDS)-0658 and 0650).", "lab_check": "For transition-metal guests' own nuclei, the method missed its check against 28 measured couplings: HSE06's median error in a coupling's size was 39%, with 8 within 30%. DD-PBE0's was 39%, r²SCAN's 51% and PBEsol's 48%. Even the 16 d³ and d⁵ ions of V to Fe, which have little orbital moment, were all too small in size in HSE06, by 30 to 57%. The 5 d⁷ and d⁸ ions of Co, Ni and Cu, whose orbital term is left out, were all too large, by 15 to 216%. For nuclei other than transition-metal guests' own, the method passed its check against 73 measured couplings of 45 centres: HSE06's median error in a coupling's size was 7%, with 65 within 30%. DD-PBE0's was 7%, r²SCAN's 10% and PBEsol's 19%. HSE06's median error in 16 measured quadrupole couplings' sizes was 8%, and 58 of 71 centres had the point group of their source's model. Signs weren't checked, and many of the measured values were read from abstracts or from others' tables. Another 8 measured centres have no finished calculation.", "known_error": "In tests in HSE06 on a few centres, the largest coupling of the atom with the most spin changed by up to 7% in a cell twice as large (5 centres, in SiC, AlN, Si₃N₄ and HfO₂), by up to 3% with a higher cutoff and finer grids (9 centres), and by under 1% when relaxed further (10). In the first two of those tests, weaker couplings changed by up to 11% and 6%. All of those were at the Γ point. For five more centres in smaller cells of InGaZnO₄, In₂O₃ and ZnO, three of them at a mean-value point, the higher cutoff and finer grids changed none by over 4%. In narrower gaps the spin reaches further, and the errors are larger: for Se⁺ in Si, in PBEsol, 512 sites on a mesh changed the nearest Si's coupling by about 20%, and a weaker one by over a factor of two. Each PAW file was tested on a few small radicals or free ions, against all-electron X2C in PySCF in the same functional, with the coupling's operator by our own code. Each isotope below has VASP's error in a for the worst test with s-like spin, and for the worst with pure p or d spin, whose a comes from polarisation alone, where there was such a test. Those errors are percentages of the all-electron HSE06 value, and a positive one lies on the side away from zero. With p or d spin, much of r²SCAN's and PBEsol's difference from HSE06 in a is this error in the core's treatment, so b and the atoms' spins compare the functionals more fairly. The field gradients weren't tested in that way. Quadrupole couplings of B, Zn, Ga, Ge and In may be somewhat off. Searching 47 defects again, with three times the random moves, found a state that was over 0.1 eV lower at 5 of their 154 stable charges (3%), all in oxides.", "definitions": "Couplings are for H = S·A·I, with the state's whole spin S, and include the sign of the isotope's magnetic moment. The isotropic part a is the contact term. The axial part b is half of the dipolar principal value of largest size, so an axial tensor has a + 2b along its axis and a − b across it. At g = 2, 28.0 MHz splits a line by 1 mT. Vzz is the electric field gradient's principal value of largest size, and η is |Vxx − Vyy|/|Vzz|. In the methods other than HSE06, b and Vzz are from the principal values whose axes lie nearest to HSE06's. An atom's spin is the net spin, in electrons, of all the space that is nearer to it than to any other atom, so a vacancy's is shared among its neighbours. The parts by angular momentum are those within its PAW sphere, which misses much of a diffuse orbital and can take in some of a neighbour's. Places are in Å from the defect's middle. They and the axes are in the Cartesian frame of the primitive cell below. A small v is a vacancy.", "notes": ["Spin lies in the d shell of Au. Except in high-spin d⁵ and octahedral d³, the missing orbital term can change its couplings by up to a factor of three, or even their sign."], "structure_in_HSE06": {"in_words": "One Au lies on a 6-fold site of Mg, with 6 O at 2.19 to 2.37 Å.", "atoms_as_element_x_y_z_spin": ["Au 0.00 0.00 0.00 0.54", "O 0.00 2.19 0.00 0.11", "O 0.00 -2.19 0.00 0.11", "O 2.19 0.00 0.00 0.11", "O -2.19 0.00 0.00 0.11", "O 0.00 0.00 2.36 -0.01", "O 0.00 0.00 -2.37 -0.01"]}, "spin_on_all_atoms_by_element": {"HSE06": {"Au": 0.54, "Mg": 0.01, "O": 0.45}, "DD-PBE0": {"Au": 0.56, "Mg": 0.0, "O": 0.43}, "r²SCAN": {"Au": 0.52, "Mg": 0.01, "O": 0.47}, "PBEsol": {"Au": 0.49, "Mg": 0.02, "O": 0.49}}, "isotopes": {"¹⁹⁷Au": {"I": "3/2", "γ/2π_MHz/T": 0.741, "Q_barn": 0.547, "natural_abundance_percent": 100.0, "tests_on_radicals": {"with pure d spin": {"all_electron_a_in_HSE06_MHz": -179, "VASP's_error_percent": {"HSE06": -9, "PBEsol": 14}}, "with s-like spin": {"all_electron_a_in_HSE06_MHz": 2786, "VASP's_error_percent": {"HSE06": 5, "r²SCAN": 8, "PBEsol": 12}}, "VASP's_error_in_b_in_HSE06_percent": 25}}, "¹⁷O": {"I": "5/2", "γ/2π_MHz/T": -5.774, "Q_barn": -0.0256, "natural_abundance_percent": 0.038, "tests_on_radicals": {"with s-like spin": {"all_electron_a_in_HSE06_MHz": -275, "VASP's_error_percent": {"HSE06": 3, "r²SCAN": 15, "PBEsol": 6}}, "with pure p spin": {"all_electron_a_in_HSE06_MHz": -58.8, "VASP's_error_percent": {"HSE06": 5, "r²SCAN": 69, "PBEsol": 19}}, "VASP's_error_in_b_in_HSE06_percent": 2}}, "²⁵Mg": {"I": "5/2", "γ/2π_MHz/T": -2.608, "Q_barn": 0.199, "natural_abundance_percent": 10.0, "tests_on_radicals": {"with s-like spin": {"all_electron_a_in_HSE06_MHz": -177, "VASP's_error_percent": {"HSE06": 0, "r²SCAN": -6, "PBEsol": 0}}, "VASP's_error_in_b_in_HSE06_percent": 1}}}, "about_the_shells": "No symmetry was imposed on the runs. The approximate point group has those of the crystal's operations that keep the nearby atoms within 0.07 Å (0.2 Å in a flexible network, if its bonds match), and the main spins and their couplings within 15%, in HSE06 or on a mesh if one was run. Spins and tensors are averaged over it, since the supercell and its k-point often have less symmetry than the defect. Where they split like nuclei by more than that, the group found is too low. A shell is the nuclei of one element that lie about as far from the defect's middle and whose principal values match within about 5% of the largest, by symmetry or by chance. Its values are their mean, and its place, neighbours and axis are those of one of them. Only the defect's own atoms, those with the most spin and the most strongly coupled are given, and none that lies nearly as close to the defect's image in the next cell. The values are for one frozen structure, whose spin can be gathered on fewer atoms than ESR finds. A real centre that hops or tunnels between like distortions shows their average, and one on another of the host's sites may differ.", "approximate_point_group": "D4h", "shells": [{"nucleus": "¹⁹⁷Au", "count": 1, "role": "the defect's own and the one with the most spin in HSE06", "place_Å": "0.00 0.00 0.00", "neighbours": "6 O at 2.19 to 2.37 Å", "spin_on_each_atom": {"HSE06": 0.544, "DD-PBE0": 0.564, "r²SCAN": 0.518, "PBEsol": 0.489}, "spin_in_its_sphere_in_HSE06": {"s": -0.016, "p": -0.011, "d": 0.567}, "isotropic_a_MHz": {"HSE06": -192, "DD-PBE0": -211, "r²SCAN": -174, "PBEsol": -117}, "core's_part_of_a_in_HSE06_MHz": -99.8, "axial_b_MHz": {"HSE06": -24.9, "DD-PBE0": -25.6, "r²SCAN": -23.6, "PBEsol": -22.8}, "principal_values_in_HSE06_MHz": [-242, -167, -167], "axis_of_b_in_HSE06": "0.00 0.00 1.00"}, {"nucleus": "¹⁷O", "count": 4, "place_Å": "-2.19 0.00 0.00", "from_the_nearest_atom_with_the_most_spin_Å": 2.19, "neighbours": "5 Mg at 2.04 to 2.15 Å and 1 Au at 2.19 Å", "spin_on_each_atom": {"HSE06": 0.115, "DD-PBE0": 0.112, "r²SCAN": 0.119, "PBEsol": 0.119}, "spin_in_its_sphere_in_HSE06": {"s": 0.007, "p": 0.099}, "isotropic_a_MHz": {"HSE06": -57.6, "DD-PBE0": -60.2, "r²SCAN": -63.4, "PBEsol": -50.5}, "core's_part_of_a_in_HSE06_MHz": 16.1, "axial_b_MHz": {"HSE06": -20.0, "DD-PBE0": -19.8, "r²SCAN": -20.4, "PBEsol": -19.5}, "principal_values_in_HSE06_MHz": [-97.6, -37.6, -37.5], "axis_of_b_in_HSE06": "1.00 0.00 0.00", "quadrupole_coupling_eQVzz/h_MHz": {"HSE06": -3.79, "DD-PBE0": -3.73, "r²SCAN": -3.81, "PBEsol": -3.86}, "η_in_HSE06": 0.02}, {"nucleus": "¹⁷O", "count": 2, "place_Å": "0.00 0.00 2.36", "from_the_nearest_atom_with_the_most_spin_Å": 2.36, "neighbours": "5 Mg at 1.93 to 2.10 Å and 1 Au at 2.36 Å", "spin_on_each_atom": {"HSE06": -0.013, "DD-PBE0": -0.014, "r²SCAN": -0.014, "PBEsol": -0.009}, "spin_in_its_sphere_in_HSE06": {"s": -0.001, "p": -0.01}, "isotropic_a_MHz": {"HSE06": 10.5, "DD-PBE0": 11.6, "r²SCAN": 11.5, "PBEsol": 6.26}, "core's_part_of_a_in_HSE06_MHz": -1.55, "axial_b_MHz": {"HSE06": 1.2, "DD-PBE0": 1.32, "r²SCAN": 1.34, "PBEsol": 0.62}, "principal_values_in_HSE06_MHz": [12.9, 9.25, 9.25], "axis_of_b_in_HSE06": "0.00 0.00 1.00", "quadrupole_coupling_eQVzz/h_MHz": {"HSE06": 0.1, "DD-PBE0": 0.14, "r²SCAN": 0.12, "PBEsol": -0.05}}, {"nucleus": "²⁵Mg", "count": 4, "place_Å": "0.00 -4.24 0.00", "from_the_nearest_atom_with_the_most_spin_Å": 4.24, "neighbours": "6 O at 2.04 to 2.11 Å", "spin_on_each_atom": {"HSE06": 0.007, "DD-PBE0": 0.007, "r²SCAN": 0.008, "PBEsol": 0.008}, "spin_in_its_sphere_in_HSE06": {"s": 0.001, "p": 0.002, "d": 0.001}, "isotropic_a_MHz": {"HSE06": -3.07, "DD-PBE0": -2.91, "r²SCAN": -3.25, "PBEsol": -3.68}, "axial_b_MHz": {"HSE06": -0.44, "DD-PBE0": -0.42, "r²SCAN": -0.48, "PBEsol": -0.46}, "principal_values_in_HSE06_MHz": [-3.95, -2.64, -2.63], "axis_of_b_in_HSE06": "0.00 1.00 0.00", "quadrupole_coupling_eQVzz/h_MHz": {"HSE06": -1.48, "DD-PBE0": -1.52, "r²SCAN": -1.52, "PBEsol": -1.2}, "η_in_HSE06": 0.22}, {"nucleus": "²⁵Mg", "count": 4, "place_Å": "2.12 -2.11 0.00", "from_the_nearest_atom_with_the_most_spin_Å": 2.99, "neighbours": "6 O at 2.09 to 2.12 Å", "spin_on_each_atom": {"HSE06": -0.003, "DD-PBE0": -0.003, "r²SCAN": -0.003, "PBEsol": -0.002}, "isotropic_a_MHz": {"HSE06": 0.78, "DD-PBE0": 0.8, "r²SCAN": 0.8, "PBEsol": 0.79}, "axial_b_MHz": {"HSE06": -0.1, "DD-PBE0": -0.1, "r²SCAN": -0.1, "PBEsol": -0.1}, "principal_values_in_HSE06_MHz": [0.95, 0.82, 0.58], "axis_of_b_in_HSE06": "0.71 -0.71 0.00", "quadrupole_coupling_eQVzz/h_MHz": {"HSE06": 1.37, "DD-PBE0": 1.38, "r²SCAN": 1.44, "PBEsol": 1.28}, "η_in_HSE06": 0.03}, {"nucleus": "²⁵Mg", "count": 2, "place_Å": "0.00 0.00 -4.30", "from_the_nearest_atom_with_the_most_spin_Å": 4.3, "neighbours": "6 O at 1.93 to 2.13 Å", "spin_on_each_atom": {"HSE06": -0.001, "DD-PBE0": -0.001, "r²SCAN": -0.001, "PBEsol": -0.001}, "isotropic_a_MHz": {"HSE06": 0.59, "DD-PBE0": 0.59, "r²SCAN": 0.66, "PBEsol": 0.5}, "axial_b_MHz": {"HSE06": 0.0, "DD-PBE0": 0.0, "r²SCAN": 0.01, "PBEsol": -0.01}, "principal_values_in_HSE06_MHz": [0.59, 0.59, 0.59], "quadrupole_coupling_eQVzz/h_MHz": {"HSE06": -11.1, "DD-PBE0": -11.1, "r²SCAN": -11.2, "PBEsol": -10.4}, "η_in_HSE06": 0.0}], "agreement_between_methods": {"about": "Each is against HSE06. The overlap is 1 − Σ|s − s′|/Σ(|s| + |s′|) over all atoms, and is 1 where their spins are the same. The counts and the mean are over the shells above that have a principal value of 5 MHz or more in HSE06, and the mean is of the changes' sizes, in the principal value whose axis lies nearest to that of HSE06's largest.", "DD-PBE0": {"overlap_of_the_atoms'_spins": 0.98, "shells_with_the_same_sign_of_a": "3 of 3", "same_strongest_shell": true, "mean_change_in_the_largest_principal_value_percent": 7}, "r²SCAN": {"overlap_of_the_atoms'_spins": 0.97, "shells_with_the_same_sign_of_a": "3 of 3", "same_strongest_shell": true, "mean_change_in_the_largest_principal_value_percent": 9}, "PBEsol": {"overlap_of_the_atoms'_spins": 0.95, "shells_with_the_same_sign_of_a": "3 of 3", "same_strongest_shell": true, "mean_change_in_the_largest_principal_value_percent": 28}}, "host_crystal": {"space_group": "Fm-3m", "primitive_cell_Å": ["2.1019 -2.1019 0.0000", "-2.1019 0.0000 -2.1019", "2.1019 2.1019 0.0000"], "supercell_matrix": [[1, 4, 5], [-1, -2, 3], [3, -2, -1]], "nearest_image_Å": 12.6}, "run_times": ["a rough start in PBEsol or PBEsol+U, an HSE06 relaxation, and the couplings in HSE06 and then in the three other methods, in VASP (160 atoms): 3,871 s on 16 vCPUs (AMD EPYC)."]}